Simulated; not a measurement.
{"formula": "In2AlSb3", "space_group": "I-4m2", "property": "spin–orbit splittings at the band edges", "method": {"name": "r²SCAN with spin–orbit coupling", "program": "dft", "known_error": "In our tests on 11 semiconductors with no atom heavier than tellurium, r²SCAN's split-off energies were typically 5% under the measured ones (in Carrier and Wei, arXiv:cond-mat/0403409), while its gaps are usually too narrow, and its spin splittings have had only one test against measurement (Sakano et al., arXiv:1205.3005)."}, "notes": ["The bands, and so the gap, were made self-consistent with spin–orbit coupling, with no atom moved.", "The remaining notes are on the crystal's structure and ground state.", "Without spin–orbit coupling, a narrow gap in r²SCAN+rVV10 of a compound of Sb, Te, Hg or Tl can be too wide as well as too narrow.", "With spin–orbit coupling a gap in r²SCAN+rVV10 is usually too narrow, so it needn't be nearer the real one than the gap without."], "values": {"r²SCAN_gap_without_the_coupling_eV": 0.7, "r²SCAN_gap_with_the_coupling_eV": 0.49, "valence_top_at": "Γ", "conduction_bottom_at": "Γ", "valence_split_off_energy_eV": 0.7, "valence_spin_splitting_meV": 0, "valence_spin_splitting_coefficient_α_eV_Å": 0.07, "conduction_spin_splitting_meV": 0, "conduction_spin_splitting_coefficient_α_eV_Å": 0.07}, "structure": {"cell": {"a": 4.519, "c": 19.212}, "sites": [["In", "4e", 0, 0, 0.3365], ["Al", "2a", 0, 0, 0], ["Sb", "2c", 0, 0.5, 0.25], ["Sb", "4f", 0, 0.5, 0.5761]], "relaxed_in": "r²SCAN+rVV10", "starting_structure": "a calculated one, made by putting other elements into a structure from the Materials Project or the Crystallography Open Database and relaxing it with the learned potential PET-OMat"}, "ground_state": {"method": "r²SCAN+rVV10", "program": "dft", "energy_above_hull_meV_per_atom": 8, "magnetic_order": "none"}, "notes_on_the_results": {"notes": ["Without the coupling, the valence edge at Γ has three levels within 133 meV. With it, the second pair of levels there lies 84 meV lower than the first, and the third 753 meV lower. That fits one threefold level which the crystal field has split, with a split-off energy of 702 meV, though the levels' orbitals weren't examined.", "Without the coupling, the conduction edge isn't a threefold level that lies clear of the other bands, so it gets no split-off energy.", "Spins at the valence edge: the band's two branches lie within 1 meV of each other. Near Γ they part by 2αk, with a linear coefficient α of 0.07 eV Å across [0 0 1] and next to nothing along it. The two branches carry next to no spin.", "Spins at the conduction edge: the band's two branches lie within 1 meV of each other. Near Γ they part by 2αk, with a linear coefficient α of 0.07 eV Å across [0 0 1] and next to nothing along it. The spins turn the opposite way to k as k goes round the point, in Dresselhaus's pattern. Their component along any one axis makes up at most 50% of their squared length, with each direction of k weighted by its splitting squared."]}, "run_times": {"this_property": ["r²SCAN single point, 2 runs (6 atoms): 4 s (75 k-points) and 15 s (243 k-points) on 4 vCPUs.", "r²SCAN single point with band energies, 2 runs (6 atoms, 147 k-points): 5 s (bands at 3 k-points) and 16 s (bands at 65 k-points) on 4 vCPUs (AMD EPYC).", "r²SCAN+SOC single point with band energies (6 atoms, 72 k-points, with a search for the band edges): 30 s on 16 vCPUs (AMD EPYC).", "Together these used 11 vCPU-minutes."]}}